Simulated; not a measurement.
{"formula": "Cs3Li2PuCl9", "space_group": "P-3m1", "property": "magnetic ground state among collinear orders", "method": {"name": "r²SCAN+U (U = 1 eV on Pu)", "program": "dft", "known_error": "Our tests don't give its error for the magnetic order of a compound of Np or Pu, and it can choose the wrong order, or give one to a crystal that really has none."}, "notes": ["The moments are spins alone, and a site's is that within a sphere whose radius is about 0.4 of its atom's shortest bond.", "The values with spin–orbit coupling rest on a further run, with no atom moved and the spins started along c. All the others leave it out. A small change in an actinide's spin doesn't show that the coupling matters little.", "The moments on plutonium are the spins alone, without the orbital moment, which opposes the spin and is usually as large or larger. The real moments on plutonium, and their order, may be quite different, or they may vanish."], "caution": "Some of these results are doubtful; see the notes after them.", "structure": {"cell": {"a": 7.418, "c": 9.411}, "sites": [["Cs", "1a", 0, 0, 0], ["Cs", "2d", "1/3", "2/3", 0.3044], ["Li", "2d", "1/3", "2/3", 0.9029], ["Pu", "1b", 0, 0, 0.5], ["Cl", "3e", 0.5, 0, 0], ["Cl", "6i", 0.1638, 0.8362, 0.6627]], "relaxed_in": "r²SCAN+U (U = 1 eV on Pu)", "starting_structure": "a calculated one from the Alexandria database"}, "values": {"magnetic_order": "ferromagnetic", "kind_of_order_is_decided_in_this_method": false, "net_moment_μB_per_formula_unit": 4.0, "magnetisation_T": 0.1, "site_moments_μB": {"Pu": 3.86}, "with_spin_orbit": {"sizes_of_spin_moments_μB": {"Pu": 3.67}, "net_spin_moment_μB_per_formula_unit": 3.84}, "without_it_on_the_same_k_points": {"sizes_of_spin_moments_μB": {"Pu": 3.86}, "net_spin_moment_μB_per_formula_unit": 4.0}, "list_of_orders": [{"order": "spins opposed in 2/3 of the Pu–Pu pairs at 7.42 Å and all at 9.41 Å", "energy_meV_per_magnetic_atom": -0.3}, {"order": "spins opposed in 2/3 of the Pu–Pu pairs at 7.42 Å and none at 9.41 Å", "energy_meV_per_magnetic_atom": -0.3}, {"order": "parallel spins", "energy_meV_per_magnetic_atom": 0}, {"order": "spins opposed in none of the Pu–Pu pairs at 7.42 Å and all at 9.41 Å", "energy_meV_per_magnetic_atom": 0.0}]}, "ground_state": {"method": "r²SCAN+U", "program": "dft", "energy_above_hull_meV_per_atom": 15}, "notes_on_the_results": {"notes": ["By their coarse meshes of k-points, the list's energies can be several meV off.", "The magnetic order is undecided, since the lowest states are too close to rank with confidence. One of them has opposed spins and no net moment, and the values are for another. The spins lie 7.4 Å or more apart and hardly couple, so they would be paramagnetic at all but the lowest temperatures.", "No state is clearly lower than this one, of those found from four collinear starts. The list's distances and energies, per Pu, are from rougher runs with fewer k-points, on the structure relaxed from parallel spins. With the full k-points, and relaxed only where that promised a gain, the best other state lies 0.3 meV per Pu lower. That is so slight that parallel spins are shown by convention.", "The electrons with a U may settle in several states, and this is the lowest that a search found in this cell."]}}